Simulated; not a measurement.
{"material": "amorphous Sb₃₂As₂₈S₄₀", "family": "infrared chalcogenide glasses", "design": {"base": "As", "second": "S", "second_percent": 40, "third": "Sb", "third_percent": 32, "fourth": null, "fourth_percent": 0}, "nominal_atomic_percent": {"As": 28.0, "S": 40.0, "Sb": 32.0}, "method": "One cell of this glass, which learned potentials quenched from the melt and DFT then relaxed. One cell's values scatter about the glass's. The melts were cooled under a load, which was chosen to bring six trial glasses near their measured densities. So fast a quench leaves more disorder than a real glass has, and the composition may really crystallise or unmix. VASP then calculated the cells in r²SCAN+rVV10 at one k-point, without spin. A learned potential proposes how the ions follow a strain or a field, and directions in which it slides are pinned. That can leave one cell's modulus a fifth too high. The moduli are Voigt's averages, an upper bound. Neighbours are counted within 0.4 Å of the sum of their covalent radii but not across four-membered rings, and their means are over the atoms. The mean bond length averages each kind of bond's median. The formation energy is from the elements' crystals and molecules, with no correction. The electrons' responses are plain r²SCAN's. The spectrum is of independent electrons on a finer mesh, with the empty bands raised by HSE06's shift. Tauc's line is fitted where α is 100,000 to 400,000 per cm. The index is at 1550 nm, from that spectrum alone. The index leaves out the defects' absorption, below the Tauc gap or under 0.25 eV in r²SCAN. A nearly gapless cell's index can be a fifth from the others'.", "check_against_measurements": {"summary": "Against measurements on chalcogenide films and glasses, this method's mean error, and its root-mean-square error in a change, were: density 3% low and 4% (32 cases, and 1 with no value); Young's modulus 14% low and 20% (32 cases); index 7% high and 11% (18 cases); dielectric constant κ 4% high and 24% (8 cases, and 2 with no value); Tauc gap 22% low and 29% (27 cases). Over amorphous materials of all sorts, they were 1% high and 2% for 50 bond lengths, and 1% high and 13% for 53 coordination numbers. Between like materials the Tauc gap did no better than predicting no change. There were too few cases to judge dielectric constant κ. No formation energy or thermal conductivity was compared.", "properties": {"density": {"bar": "met", "least_change_taken_as_resolved": "10%"}, "Young's modulus": {"bar": "missed, with an error in a change of 20%, against a bar of 13% and 44% for predicting no change", "least_change_taken_as_resolved": "22%"}, "refractive index": {"bar": "missed, with an error in a change of 11%, against a bar of 3.5% and 22% for predicting no change", "least_change_taken_as_resolved": "13%"}, "mean bond length": {"bar": "missed, with an error in a change of 2.7% among films, against a bar of 2% and 22% for predicting no change", "least_change_taken_as_resolved": "4%"}, "mean coordination number": {"bar": "missed, with an error in a change of 13% (15% among films), against a bar of 10% and 69% for predicting no change", "least_change_taken_as_resolved": "17%"}}, "failed": {"Tauc gap, between like materials": "an error in a change of 29%, against a bar of 9% and 24% for predicting no change"}}, "atoms_in_the_cell": {"As": 28, "S": 40, "Sb": 32}, "density_g_per_cm3": 4.343, "youngs_modulus_gpa": 20.491, "mean_coordination": 2.62, "mean_bond_length_angstrom": 2.517, "formation_energy_ev_per_atom": -0.06, "static_dielectric_constant": 18.961, "refractive_index": 3.243, "tauc_gap_ev": 1.262, "bulk_modulus_gpa": 17.523, "shear_modulus_gpa": 7.85, "electronic_dielectric_constant": 10.062, "hse06_gap_between_levels_at_gamma_ev": 0.883, "failures": [], "structure_from_the_learned_potential": {"cubic_cell_side_angstrom": 13.9, "positions_angstrom": {"As": [[0.157, 2.491, 3.153], [6.82, 10.174, 2.448], [5.53, 10.518, 5.633], [12.283, 7.851, 3.618], [2.628, 9.485, 8.776], [2.971, 7.979, 6.824], [11.97, 3.542, 11.937], [13.73, 3.452, 0.882], [5.909, 10.2, 12.312], [12.37, 9.967, 4.829], [5.142, 13.434, 10.882], [7.305, 12.443, 11.532], [7.214, 13.301, 13.837], [4.591, 10.764, 3.405], [6.279, 11.505, 8.705], [10.081, 3.317, 1.18], [4.954, 0.38, 13.208], [4.782, 8.174, 13.145], [12.311, 0.948, 7.437], [0.869, 9.841, 5.237], [4.748, 4.315, 11.383], [10.339, 4.908, 13.205], [5.911, 11.353, 0.565], [3.755, 8.411, 3.265], [1.145, 7.906, 9.97], [4.188, 11.708, 7.311], [3.875, 11.337, 11.501], [11.841, 5.022, 1.309]], "S": [[6.619, 3.816, 3.152], [5.672, 5.702, 8.324], [7.871, 0.831, 8.643], [3.012, 6.684, 10.342], [2.222, 13.561, 4.321], [10.643, 2.529, 10.396], [10.371, 11.158, 11.947], [1.488, 5.69, 3.246], [4.839, 2.669, 9.863], [3.946, 4.452, 5.402], [3.285, 2.501, 2.226], [9.072, 6.977, 2.067], [13.289, 10.054, 0.464], [11.74, 7.182, 7.739], [3.111, 5.58, 0.104], [7.173, 5.342, 13.792], [10.051, 5.098, 5.01], [12.037, 7.914, 11.709], [11.957, 2.165, 3.902], [8.968, 1.581, 4.894], [9.713, 13.539, 2.164], [0.836, 7.781, 6.118], [2.187, 8.954, 1.75], [6.18, 9.469, 9.481], [1.736, 0.017, 9.697], [7.703, 2.132, 12.036], [10.128, 10.402, 1.876], [1.417, 8.798, 12.011], [13.816, 4.449, 6.254], [9.508, 6.025, 10.482], [6.625, 6.821, 4.836], [0.769, 12.787, 12.92], [12.754, 10.735, 8.596], [0.351, 3.332, 9.36], [8.482, 8.411, 12.838], [5.882, 13.823, 3.332], [2.458, 1.953, 12.915], [13.117, 12.57, 2.933], [4.362, 13.895, 7.099], [8.432, 8.089, 7.584]], "Sb": [[11.698, 12.003, 0.843], [7.766, 1.55, 2.728], [4.044, 1.335, 4.307], [7.739, 11.79, 6.32], [9.871, 8.596, 10.814], [5.901, 7.748, 1.659], [11.881, 1.714, 0.017], [2.171, 4.286, 12.102], [1.055, 1.477, 7.855], [9.528, 12.376, 10.004], [6.049, 7.876, 7.154], [11.058, 8.267, 1.13], [11.75, 0.364, 9.971], [0.58, 0.926, 11.681], [13.167, 10.118, 11.902], [1.059, 11.27, 7.515], [11.148, 9.522, 7.212], [5.989, 3.184, 13.479], [1.071, 0.133, 2.192], [7.305, 2.974, 9.737], [9.632, 7.461, 4.359], [6.442, 4.466, 5.511], [3.208, 5.564, 8.109], [6.775, 6.82, 11.893], [6.774, 0.635, 6.394], [3.221, 12.251, 0.058], [10.887, 13.815, 4.238], [9.601, 5.948, 8.052], [12.228, 3.624, 7.958], [1.144, 6.82, 1.104], [12.432, 5.087, 4.303], [3.832, 4.825, 2.918]]}}, "structure_relaxed_by_dft": {"cubic_cell_side_angstrom": 14.064, "positions_angstrom": {"As": [[0.369, 2.511, 3.042], [6.98, 10.388, 2.483], [5.518, 10.631, 5.71], [12.527, 7.842, 3.675], [2.508, 9.738, 8.853], [2.935, 8.209, 6.934], [12.129, 3.547, 12.069], [14.001, 3.421, 0.754], [6.039, 10.491, 12.437], [12.508, 10.026, 4.78], [5.182, 13.644, 11.025], [7.362, 12.718, 11.696], [7.337, 13.546, 13.998], [4.704, 10.835, 3.389], [6.14, 11.747, 8.823], [10.298, 3.568, 1.206], [5.028, 0.411, 13.411], [5.003, 8.389, 13.242], [12.273, 0.849, 7.674], [0.839, 9.881, 5.258], [4.777, 4.415, 11.416], [10.656, 5.071, 13.352], [6.079, 11.591, 0.605], [3.953, 8.44, 3.151], [1.135, 8.103, 10.148], [4.109, 11.863, 7.32], [3.927, 11.553, 11.713], [12.23, 5.131, 1.234]], "S": [[6.696, 3.844, 3.318], [5.563, 5.735, 8.377], [7.937, 0.851, 8.773], [3.017, 6.885, 10.448], [2.386, 13.751, 4.29], [10.667, 2.527, 10.605], [10.422, 11.284, 12.161], [1.524, 5.782, 3.134], [4.849, 2.701, 9.971], [3.851, 4.496, 5.426], [3.318, 2.594, 2.226], [9.327, 6.963, 2.13], [13.499, 10.204, 0.575], [11.745, 7.204, 7.65], [3.241, 5.662, 14.043], [7.354, 5.444, 13.746], [10.18, 4.937, 5.116], [12.274, 8.026, 11.985], [12.189, 2.147, 3.606], [9.11, 1.64, 5.002], [9.844, 13.677, 2.319], [0.867, 7.819, 6.154], [2.416, 9.032, 1.594], [6.088, 9.779, 9.782], [1.589, 13.936, 9.873], [7.65, 2.154, 12.168], [10.31, 10.539, 2.031], [1.467, 9.015, 12.186], [13.857, 4.102, 6.298], [9.772, 6.113, 10.564], [6.694, 6.82, 5.1], [0.864, 12.906, 13.134], [12.711, 10.776, 8.586], [0.326, 3.212, 9.472], [8.571, 8.567, 12.835], [6.052, 0.008, 3.31], [2.556, 1.937, 12.939], [13.335, 12.774, 3.037], [4.385, 0.011, 7.13], [8.359, 8.279, 8.084]], "Sb": [[11.884, 12.138, 1.003], [7.913, 1.653, 2.825], [4.168, 1.401, 4.264], [7.687, 11.923, 6.491], [10.171, 8.655, 10.939], [6.155, 7.945, 1.58], [11.981, 1.809, 0.039], [2.225, 4.313, 12.216], [0.896, 1.287, 7.984], [9.589, 12.36, 10.167], [6.077, 7.925, 7.288], [11.287, 8.394, 1.274], [11.739, 0.321, 10.239], [0.564, 0.876, 11.89], [13.36, 10.262, 12.167], [0.833, 11.37, 7.516], [11.191, 9.548, 7.096], [6.031, 3.368, 13.571], [1.16, 0.073, 2.171], [7.314, 2.989, 9.839], [9.981, 7.331, 4.433], [6.351, 4.438, 5.69], [3.095, 5.793, 8.203], [6.922, 6.985, 11.886], [6.775, 0.648, 6.553], [3.35, 12.393, 0.138], [10.961, 14.043, 4.387], [9.547, 6.135, 8.138], [12.294, 3.528, 8.16], [1.296, 6.932, 0.97], [12.482, 4.628, 4.355], [3.859, 4.947, 2.974]]}}, "run_times": ["melt and quench on a learned NEP in LAMMPS, and an anneal on PET-MAD-S 1.6, 6 runs (100 atoms): 890 to 1,351 s each on 4 vCPUs (AMD EPYC).", "r²SCAN+rVV10 relaxation in VASP, 6 runs (100 atoms): 301 to 1,568 s each on 16 vCPUs (AMD EPYC).", "r²SCAN response to a field in VASP, 3 runs (100 atoms): 1,435 to 3,925 s each on 16 vCPUs (AMD EPYC).", "r²SCAN+rVV10 force constants in VASP, 3 runs (100 atoms): 399 to 472 s each on 16 vCPUs (AMD EPYC, Intel Xeon).", "r²SCAN+rVV10 elastic constants in VASP, 6 runs (100 atoms): 712 to 1,285 s each on 16 vCPUs (AMD EPYC, Intel Xeon).", "HSE06 levels in VASP, 4 runs (100 atoms): 136 to 244 s each on 16 vCPUs (AMD EPYC).", "r²SCAN optical spectrum in VASP, 4 runs (100 atoms): 357 to 744 s each on 16 vCPUs (AMD EPYC).", "r²SCAN response to a field in VASP, with no result: 8,229 s on 16 vCPUs (AMD EPYC)."]}